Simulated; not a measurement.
{"formula": "Ag3VO4", "space_group": "C2/c", "property": "the gap and the moments in a hybrid functional", "method": {"name": "a hybrid functional, starting from the crystal as relaxed in r²SCAN", "program": "dft", "settings": {"hybrid": "r2SCANh"}, "run_in": "r²SCANh", "as_run": ["The DFT code calculated the crystal as relaxed in r²SCAN, with no atom moved, in r²SCANh, which has 10% exact exchange at every range, with the rest of exchange and correlation from r²SCAN."], "in_general": "Bands and any moments are made self-consistent in the hybrid from the ground state's magnetic order, with atoms held and without spin–orbit coupling. The less a crystal screens, the more exact exchange it needs. In our tests against 125 nonmagnetic solids' measured gaps, HSE06 was mostly nearer where PBE0 gave under 5 eV, which averaged 0.5 too wide. PBE0 was nearer above. Beyond 6.5 eV both fell short. The DFT code gives the levels and the moments, and our own scripts find the band edges among them."}, "notes": ["The DFT code calculated the crystal as relaxed in r²SCAN, with no atom moved, in r²SCANh, which has 10% exact exchange at every range, with the rest of exchange and correlation from r²SCAN."], "structure": {"cell": {"a": 10.083, "b": 4.986, "c": 10.202, "beta": 115.64}, "sites": [["Ag", "4a", 0, 0, 0], ["Ag", "8f", 0.2378, 0.4528, 0.0945], ["V", "4e", 0, 0.5358, 0.25], ["O", "8f", 0.0931, 0.3329, 0.3979], ["O", "8f", 0.1207, 0.2653, 0.7127]], "relaxed_in": "r²SCAN", "starting_structure": "a measured one from the Crystallography Open Database"}, "values": {"band_gap_by_r²SCANh_in_eV": 1.87}, "notes_on_the_results": {"notes": ["Band gap (r²SCANh): 1.87 eV, indirect, from a point near k = (0, 0.59, 0) to a point near k = (0, 0.13, 0). The least direct gap is 2.24 eV, at a point near k = (0, 0.3, 0). r²SCAN's own gap is 1.16 eV, and its least direct gap is 1.47 eV. Here k is in the reciprocal axes of the conventional cell."]}, "run_times": {"this_calculation": ["r²SCANh single point with band energies (16 atoms, 64 k-points, bands at 6 k-points): 60 s on 16 vCPUs (Intel Xeon)."]}}